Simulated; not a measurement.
{"material": "amorphous Co₆₀Fe₂₉P₁₁", "nominal_atomic_percent": {"Co": 60.0, "Fe": 29.0, "P": 11.0}, "how_its_cells_were_made": "The learned potential PET-OMat-S 1.0 cooled 4 melts of about 100 atoms (starting temperature 1700 K) at 18 to 57 K/ps, with its pressure corrected to DFT's, to 45% of their starting temperature, and then to 300 K in a few ps. VASP, in r²SCAN at one k-point, with collinear spin from a ferromagnetic start, then relaxed each glass's atoms and volume at 0 K. So fast a quench leaves more disorder than a real glass has, and the composition may really crystallise or unmix.", "cell": "Number 3 of 4. One cell's values scatter about the glass's.", "atoms_in_the_cell": {"Co": 59, "Fe": 29, "P": 11}, "structure": {"method": "A learned potential's quench, relaxed in r²SCAN by VASP.", "cubic_cell_side_angstrom": 10.38, "positions_angstrom": {"Co": [[7.68, 9.73, 1.72], [5.08, 5.82, 4.63], [9.42, 3.95, 2.7], [2.48, 1.85, 8.93], [3.64, 0.35, 1.19], [7.56, 5.65, 3.16], [10.3, 8.5, 1.56], [7.95, 9.29, 9.4], [3.83, 3.94, 9.03], [0.53, 3.1, 5.04], [2.71, 8.99, 5.33], [4.03, 6.66, 8.81], [5.44, 5.09, 2.3], [6.98, 3.42, 2.53], [1.83, 6.91, 1.94], [4.45, 8.91, 7.16], [8.91, 1.2, 5.14], [8.03, 7.6, 0.79], [8.46, 0.76, 7.78], [1.29, 4.67, 1.5], [9.94, 6.27, 0.07], [6.18, 1.64, 3.97], [7.17, 7.26, 5.0], [7.16, 9.63, 4.22], [0.2, 2.3, 1.29], [2.65, 4.71, 5.43], [6.58, 2.98, 8.66], [7.9, 6.86, 8.8], [7.28, 8.77, 6.95], [3.24, 4.77, 2.96], [2.1, 8.28, 7.94], [8.22, 1.47, 2.66], [0.66, 8.13, 3.83], [9.63, 8.63, 7.67], [8.74, 4.52, 8.82], [6.58, 2.47, 6.32], [2.03, 3.28, 7.24], [0.71, 10.35, 8.69], [6.29, 7.73, 2.68], [2.07, 2.7, 3.16], [3.53, 6.87, 6.37], [9.83, 6.23, 2.33], [0.13, 6.44, 8.22], [6.19, 1.4, 1.39], [4.47, 2.55, 2.36], [1.31, 4.35, 9.46], [1.77, 9.11, 0.28], [4.35, 2.11, 7.4], [9.58, 10.06, 3.23], [3.48, 0.78, 3.73], [6.07, 5.31, 8.88], [4.33, 3.11, 4.79], [1.07, 0.47, 4.76], [2.65, 0.46, 6.99], [5.84, 8.13, 8.97], [4.18, 7.03, 2.52], [2.73, 6.8, 4.26], [4.74, 1.69, 9.84], [2.26, 5.56, 7.69]], "Fe": [[5.31, 10.01, 2.79], [3.87, 8.14, 0.52], [8.54, 3.57, 4.81], [2.82, 8.97, 2.86], [5.87, 0.29, 8.05], [4.82, 0.39, 5.66], [2.83, 2.95, 0.74], [10.25, 2.4, 9.05], [8.08, 2.7, 0.51], [9.52, 0.23, 0.41], [3.61, 9.94, 9.13], [4.7, 4.55, 6.9], [0.93, 7.0, 5.98], [1.85, 6.79, 9.92], [1.35, 0.34, 2.33], [5.87, 6.84, 6.93], [5.75, 9.68, 0.26], [0.33, 1.56, 6.89], [3.61, 5.44, 0.58], [7.45, 4.89, 6.68], [9.27, 8.97, 5.32], [7.76, 5.17, 0.72], [0.99, 5.23, 3.89], [0.02, 4.59, 6.78], [8.56, 7.93, 3.16], [5.59, 3.75, 0.37], [9.3, 6.02, 4.72], [4.93, 8.28, 4.76], [5.86, 6.63, 0.5]], "P": [[8.71, 2.92, 7.19], [7.1, 0.37, 6.04], [9.84, 4.12, 0.35], [0.86, 9.53, 6.53], [6.31, 4.01, 4.64], [8.74, 6.87, 6.72], [1.5, 0.94, 0.17], [7.25, 0.96, 9.81], [2.57, 2.05, 5.45], [10.14, 8.4, 9.72], [10.25, 1.88, 3.39]]}}, "density": {"method": "The volume that VASP's r²SCAN gave after the learned potential's quench.", "known_error": "Against 31 measured amorphous metals it was 3% high on average, and its root-mean-square error in a change was 9%.", "g_per_cm3": 8.07}}